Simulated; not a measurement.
{"formula": "Ca4Cu3Ag", "space_group": "Pmm2", "property": "electric field gradients and quadrupole couplings", "method": {"name": "r²SCAN", "program": "dft", "known_error": "In our tests on 74 crystals, 83 quadrupole couplings of various elements lay typically 10% from the measured ones, and within 25% four times in five, though small ones can be far off."}, "notes": ["The gradients are for atoms at rest. Vzz is the tensor's principal value of largest size. A coupling is the size of eQVzz/h, for the isotope's tabulated quadrupole moment Q (Stone, IAEA, INDC(NDS)-0833, 2021). A site's number counts its element's sites in the structure's order."], "caution": "Some of these results are doubtful; see the notes after them.", "structure": {"cell": {"a": 4.194, "b": 4.298, "c": 10.853}, "sites": [["Ca", "1a", 0, 0, 0], ["Ca", "1b", 0, 0.5, 0.2923], ["Ca", "1c", 0.5, 0, 0.5043], ["Ca", "1d", 0.5, 0.5, 0.7805], ["Cu", "1a", 0, 0, 0.6986], ["Cu", "1b", 0, 0.5, 0.5878], ["Cu", "1c", 0.5, 0, 0.2147], ["Ag", "1d", 0.5, 0.5, 0.0787]], "relaxed_in": "r²SCAN", "starting_structure": "a calculated one from the Alexandria database"}, "values": {"sites": {"Ca1": {"Vzz_1e21_V_per_m2": 0.92, "asymmetry": 0.75, "isotope": "43Ca", "quadrupole_coupling_size_MHz": 0.904, "highest_NQR_line_MHz": 0.182}, "Ca2": {"Vzz_1e21_V_per_m2": -0.68, "asymmetry": 0.84, "isotope": "43Ca", "quadrupole_coupling_size_MHz": 0.673, "highest_NQR_line_MHz": 0.133}, "Ca3": {"Vzz_1e21_V_per_m2": -0.86, "asymmetry": 0.02, "isotope": "43Ca", "quadrupole_coupling_size_MHz": 0.85, "highest_NQR_line_MHz": 0.182}, "Ca4": {"Vzz_1e21_V_per_m2": -0.89, "asymmetry": 0.04, "isotope": "43Ca", "quadrupole_coupling_size_MHz": 0.879, "highest_NQR_line_MHz": 0.188}, "Cu1": {"Vzz_1e21_V_per_m2": -3.25, "asymmetry": 0.81, "Vzz_axis": "along b", "isotope": "63Cu", "quadrupole_coupling_size_MHz": 17.3, "highest_NQR_line_MHz": 9.55}, "Cu2": {"Vzz_1e21_V_per_m2": -3.33, "asymmetry": 0.7, "Vzz_axis": "along b", "isotope": "63Cu", "quadrupole_coupling_size_MHz": 17.7, "highest_NQR_line_MHz": 9.56}, "Cu3": {"Vzz_1e21_V_per_m2": 2.43, "asymmetry": 1.0, "isotope": "63Cu", "quadrupole_coupling_size_MHz": 12.9, "highest_NQR_line_MHz": 7.47}, "Ag": {"Vzz_1e21_V_per_m2": 5.7, "asymmetry": 0.59}}}, "ground_state": {"method": "r²SCAN", "program": "dft", "energy_above_hull_meV_per_atom": 13, "magnetic_order": "none"}, "notes_on_the_results": {"notes": ["By Löwdin's projections, Cu1's d orbitals hold 9.79 electrons, and dxy + dx²−y² − (dxz + dyz)/2 − dz² is +0.01, with z along the axis of Vzz; Cu2's d orbitals hold 9.79 electrons, and dxy + dx²−y² − (dxz + dyz)/2 − dz² is +0.01, with z along the axis of Vzz; Cu3's d orbitals hold 9.80 electrons, and dxy + dx²−y² − (dxz + dyz)/2 − dz² is −0.01, with z along the axis of Vzz. These counts move charge from anions to cations, so they compare only between sites with like neighbours, and to about 0.03 electron. A positive imbalance makes Vzz more positive, but uneven p orbitals, which aren't counted, often outweigh it.", "At Ca1, Ca2, Ca3, Ca4 and Ag, a coarser mesh of k-points may change the gradient by up to a quarter, or by 0.04 × 10²¹ V/m² where it is small.", "Where the asymmetry is near 1, Vzz's sign and axis say little."]}, "run_times": {"this_property": ["r²SCAN single point with electric field gradients, 2 runs (8 atoms): 24 s (968 k-points) and 56 s (2,100 k-points) on 16 vCPUs (AMD EPYC).", "r²SCAN single point (8 atoms, 432 k-points): 57 s on 4 vCPUs (AMD EPYC).", "Together these used 25 vCPU-minutes."]}}